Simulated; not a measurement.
{"property": "capture of carriers at a defect's level", "host": "bixbyite In₂O₃", "formula": "In2O3", "space_group": "Ia-3", "defect": "S on a site of O", "symbol": "S_O", "level": "(+2/+1)", "series": ["Capture at the levels of S_O in bixbyite In₂O₃", "Capture at the (+2/+1) level of S_O in bixbyite In₂O₃, alone and with a neighbouring defect", "Capture at the (+2/+1) level of defects on a site of O in bixbyite In₂O₃", "Capture at the (+2/+1) level of S on an anion's site, in several hosts"], "method": "Every value is calculated by DFT, and not measured, in our plane-wave PAW DFT code. Each is under its method's name: the screened hybrid HSE06; DD-r²SCAN, which is r²SCAN with a share of 1/ε∞ = 0.232 of unscreened exact exchange; the middle-range hybrid HISS; or plain r²SCAN, whose gap is too narrow. The cell has 160 sites, on r²SCAN's lattice, with one mean-value k-point and smooth cutoffs centred on 510 eV (HSE06 and HISS) and 540 eV (DD-r²SCAN and r²SCAN). Each charge's start came from a search of many sites, shapes and spins in r²SCAN and HSE06, on an earlier build. HSE06 relaxed those starts. To find two states that a downhill path joins, one charge's structure is then given the other charge and relaxed. Each method relaxed both states at those spins, and followed each along the line through the minima, with closed shells kept unpolarised. Lower electronic states were searched for at both minima's structures, and not at the other points. The points take a looser SCF tolerance than the default, which moved a test's energy by under 0.2 meV. Where the carrier leaves its orbital on the defect, the difference of the two curves is extended as a straight line. Levels have Kumagai and Oba's correction (Phys. Rev. B 89, 195205), and count from that method's own band edges. The ions beyond the cell are added, as a second vibration that a point charge displaces, to the relaxation energies, Huang–Rhys factors, light, barriers and cross-sections. Cross-sections follow Alkauskas, Yan and Van de Walle (Phys. Rev. B 90, 075202), on each method's anharmonic curves. All take HSE06's electron–phonon coupling with the bands within 26 meV of the edge, uncorrected for the cell's charge, and a point charge's Sommerfeld factor at HSE06's harmonic mean mass. That analysis is by our own code. There is no spin–orbit coupling, dispersion term, vibrational entropy or narrowing of the gap by vibrations.", "lab_check": {"result": "This kind missed most of the marks that were set before it was compared with measurements. Only its levels passed. The figures are HSE06's, mostly for Si, Ge and GaN, and no gate oxide or silicon nitride was checked.", "levels": "Passed in HSE06 and DD-r²SCAN, and missed in the other two. 55 of 57 were found, and missed by 0.13 eV on average (10% of the gap), and by up to 0.67. DD-r²SCAN's missed by 0.13, HISS's by 0.18 and r²SCAN's by 0.28. Differences within a host missed by 0.14 eV, which is 90% of their mean size, though those over 0.2 eV had the right sign in 93% of pairs. The only three in oxides (Ga₂O₃ and ZnO) were all about 0.4 eV too shallow (34 to 71% of their depth). HSE06's gaps of GaN and AlN are 8% too narrow, and the other hybrids' 5 to 16% too wide. Oxides' gaps may be further off.", "relaxation_energies": "Missed. 20 were too large by 0.17 eV on average (53% of the measured mean), as an offset and not a factor, and the other hybrids' were larger still. In GaN about 0.07 eV of that comes from how the measured ones are defined. Changes within a host were good to 28%, and those over 0.1 eV had the right sign in 96% of pairs. Ten phonon energies were 37% too low, largely as they leave out the ions beyond the cell.", "light": "Missed. All 16 energies were too low, by 0.45 eV on average (17%; DD-r²SCAN's missed by 12% and HISS's by 11%) and by up to 1.3 in ZnO, though changes over 0.2 eV within a host all had the right sign. Ten widths in GaN were within 11% on average, but their order was unreliable.", "cross_sections": "Missed badly. 30 of 44 got a value. The 16 that release under three times their relaxation energy were off by a median factor of 10, and by up to 10⁵. The other 14 were off by a median factor of about 6,000, and by up to 10¹⁰ or more, nearly all too low, as were all 7 at attractive centres.", "barriers": "Missed. The cross-sections' own had a value for only 11, which missed by 0.02 eV on average, or as much as their size. Of the 16 classical barriers on the curves, 8 were under 0.1 eV, and the rest were 0.12 to 2.3 eV. So a high barrier or a small cross-section here doesn't show that the real capture is slow."}, "known_error": "A random sample, of 69 levels of 25 defects, was repeated in HSE06 in a cell about twice as large, at one k-point. In gaps over 2 eV the levels moved by 0.3% of the gap on average, the relaxation energies by 1.5% of their mean and the barriers by 5% of theirs. In narrower gaps those were 1.3%, 7% and 27%, the last mostly in a few cases. Cross-sections typically moved under twofold, but at worst by over 10⁵ (in Ge). By the later, fuller set of those repeats, about one in nine distances between the minima, and one in seven Huang–Rhys factors, moved by 10% or more. Searching 26 crossings in all coordinates changed their barriers by about 20% of their mean, and lowered 5 by over 0.1 eV. In a small cell, VASP's HSE06 repeated 172 sums of the two relaxation energies to 0.3% of their mean in the wider gaps, and to 0.5% in the narrower. In one more it ended in another electronic state, and was 55% higher. A barrier that rests on an extended curve is rough. Searching 61 defects again, with three times the random moves, found a lower state at 7 of their 183 stable charges (4%).", "definitions": "Q is the mass-weighted distance along the straight line from the higher charge's minimum (x = 0) to the lower's (x = 1). A charge's relaxation energy is its energy at the other's structure above its own minimum. Its phonon energy is from the cell's curvature along Q about that minimum, and its Huang–Rhys factor counts the phonons in its relaxation. A barrier on the curves is the least classical energy at which the two states meet, with the carrier at its band's edge. Tunnelling or a crossing off the line can make a real activation energy far lower, and a repulsive centre's field adds to it. Marcus's is (released − λ)²/4λ, for the mean relaxation energy λ, where the two are within twofold. A capture is inverted if it releases more than the final charge's relaxation energy. Light's energies are vertical ones, between the level and that band's edge. They're given where they lie in the gap and both charges keep the carrier on the defect, and don't show that it glows. A width is at half height, for a Gaussian. It takes one vibration along the line for all those in the cell, and so is narrower than they would give wherever soft and stiff ones both take part. A cross-section is for direct capture by many phonons alone, into one final structure, and is the coefficient over √(3kT/m), with the density-of-states mass. It leaves out capture through excited or hydrogen-like states, other vibrations, Auger capture and light, so a real one can be far larger. The carrier is taken to be in its band, though many oxides trap holes by themselves. A host's atom between the sites, with an empty site beside it, has sometimes just swung aside by about 1 Å, with its bonds whole. A small v is a vacancy.", "notes_with_values_in_HSE06_unless_they_name_another_method": ["In this host HSE06 traps a hole with no defect, about 0.12 eV from its band's edge. So a defect binds one only by as much as its level is deeper than that.", "Some of these results are doubtful; see the notes after them."], "band_gap_eV": {"HSE06": 2.6, "DD-r²SCAN": 3.52, "HISS": 3.55, "r²SCAN": 1.67}, "level_above_valence_band_eV": {"HSE06": 2.08, "DD-r²SCAN": 2.46, "HISS": 2.71, "r²SCAN": 1.09}, "distance_between_the_minima_u½Å": {"HSE06": 5.06, "DD-r²SCAN": 5.01, "HISS": 5.01, "r²SCAN": 5.37}, "longest_move_of_an_atom_Å": {"HSE06": 0.44, "DD-r²SCAN": 0.44, "HISS": 0.46, "r²SCAN": 0.47}, "part_of_each_relaxation_energy_from_ions_beyond_the_cell_eV": 0.22, "states": [{"charge": 2, "net_spin_μB": 0, "structure_in_HSE06": "One S lies 0.96 Å from a 4-fold site of O, with 1 O at 1.65 Å and 3 In at 2.36 to 2.64 Å.", "relaxation_energy_eV": {"HSE06": 2.38, "DD-r²SCAN": 2.51, "HISS": 2.81, "r²SCAN": 1.75}, "phonon_energy_meV": {"HSE06": 45, "DD-r²SCAN": 46, "HISS": 48, "r²SCAN": 43}, "Huang_Rhys_factor": {"HSE06": 51.0, "DD-r²SCAN": 53.0, "HISS": 57.0, "r²SCAN": 39.0}}, {"charge": 1, "net_spin_μB": 1, "structure_in_HSE06": "One S lies 0.54 Å from a 4-fold site of O, with 4 In at 2.36 to 2.81 Å and 2 O at 2.38 to 2.89 Å.", "relaxation_is_a_rough_one_from_an_extended_curve_in": "HSE06, DD-r²SCAN, HISS and r²SCAN", "relaxation_energy_eV": {"HSE06": 1.98, "DD-r²SCAN": 2.12, "HISS": 2.16, "r²SCAN": 1.76}, "phonon_energy_meV": {"HSE06": 23, "DD-r²SCAN": 25, "HISS": 25, "r²SCAN": 21}, "Huang_Rhys_factor": {"HSE06": 78.0, "DD-r²SCAN": 80.0, "HISS": 80.0, "r²SCAN": 77.0}}], "electron_capture": {"reaction": "S_O(+2) + e⁻ → S_O(+1)", "centre": "attractive", "energy_released_eV": {"HSE06": 0.53, "DD-r²SCAN": 1.06, "HISS": 0.84, "r²SCAN": 0.58}, "barrier_rests_on_an_extended_curve_in": "HSE06, DD-r²SCAN and r²SCAN", "barrier_on_the_curves_eV": {"HSE06": "0.2 to 0.4, by where the extension begins"}, "Marcus's_barrier_eV": {"HSE06": 0.31, "DD-r²SCAN": 0.17, "HISS": 0.27, "r²SCAN": 0.2}, "doubts_on_the_cross_section": "An attractive centre often captures much faster through its hydrogen-like states.", "direct_multiphonon_cross_section_at_300_K_cm²": {"DD-r²SCAN": 9.3e-18, "HISS": 1.3e-19, "r²SCAN": 1.3e-19}, "its_range_among_the_hybrids_in_decades": 1.9, "in_HSE06": {"coupling_eV_per_u½Å": 0.0081, "coupling_taken_at": "S_O(+1)", "Sommerfeld_factor_at_300_K": 14.0}}, "hole_capture": {"reaction": "S_O(+1) + h⁺ → S_O(+2)", "centre": "repulsive", "energy_released_eV": {"HSE06": 2.08, "DD-r²SCAN": 2.46, "HISS": 2.71, "r²SCAN": 1.09}, "barrier_on_the_curves_eV": {"HSE06": 0.02, "DD-r²SCAN": 0.0, "HISS": 0.0}, "Marcus's_barrier_eV": {"HSE06": 0.0, "DD-r²SCAN": 0.0, "HISS": 0.0, "r²SCAN": 0.06}, "doubts_on_the_cross_section": "In HSE06 the curves cross close to the minimum at which the coupling was taken, where a coupling that is linear in the move vanishes, so the cross-section may be off tenfold or more, mostly by being too small. A point charge overstates the repulsion of so heavy or weakly screened a carrier.", "direct_multiphonon_cross_section_at_300_K_cm²": {"HSE06": 7.4e-22, "r²SCAN": 3.5e-23}, "in_HSE06": {"coupling_eV_per_u½Å": 0.018, "coupling_taken_at": "S_O(+1)", "Sommerfeld_factor_at_300_K": 3.1e-06, "coefficient_at_300_K_cm³_per_s": 3.9e-15, "cross_section_cm²": {"150 K": 1.2e-23, "450 K": 4.9e-21}, "its_activation_energy_near_300_K_eV": 0.13}}, "agreement_between_methods": {"the_level_lies": {"in the gap's upper half": "HSE06, DD-r²SCAN, HISS and r²SCAN"}, "the_lower_barrier_on_the_curves_is": {"the hole's": "DD-r²SCAN, HISS and r²SCAN"}, "the_electron's_capture_is": {"not inverted": "HSE06, DD-r²SCAN, HISS and r²SCAN"}, "the_hole's_capture_is": {"not inverted": "HSE06, DD-r²SCAN, HISS and r²SCAN"}, "range_of_λ_among_the_hybrids_as_percent_of_its_mean": 13}, "atoms_in_HSE06": {"orbital_that_takes_the_carrier": "By Löwdin's projections at x = 0.5 and one k-point, which can make like atoms differ, it has 39% on S1 (mostly p) and 30% on O1 (mostly p), and 2% on the half of the atoms that is furthest from the defect.", "bonds_and_near_distances_that_change_most_Å_from_+2_to_+1": ["O1–S1 1.654 → 2.385", "In4–S1 3.291 → 2.808", "In5–O1 2.793 → 2.330", "In1–O1 2.700 → 2.349", "In2–S1 2.628 → 2.485", "In3–S1 2.635 → 2.495"], "columns": "atom | place at x = 0, in Å from the defect's middle | move to x = 1, in Å | moments at x = 0 and 1, in μB | Bader charges likewise", "nearest_atoms": ["S1 | 0.00 0.00 0.00 | 0.01 0.27 0.33 | 0.00 0.38 | -0.01 -0.74", "O1 | -0.14 -1.14 -1.20 | 0.31 -0.20 -0.23 | 0.00 0.39 | -1.25 -1.12", "In1 | 2.31 -0.38 -0.34 | -0.19 -0.08 -0.11 | 0.00 0.01 | 1.84 1.88", "In2 | -1.29 -0.46 2.24 | -0.03 0.02 0.05 | 0.00 0.01 | 1.91 1.91", "In3 | -1.35 2.26 -0.15 | -0.01 0.05 0.02 | 0.00 0.01 | 1.92 1.91", "In4 | 1.46 1.88 2.27 | -0.04 -0.05 -0.08 | 0.00 0.03 | 1.93 1.92", "O2 | 0.22 3.15 1.15 | -0.01 0.12 0.04 | 0.00 0.04 | -1.30 -1.30", "In5 | 1.41 -2.64 -2.97 | -0.02 0.02 0.02 | 0.00 0.01 | 1.96 1.97"]}, "curves_in_HSE06": {"columns": "x | Q in u½Å | the cell's energy in eV above its own minimum, of S_O(+2) | of S_O(+1). Brackets mark a point that the curve leaves out, as one charge's electrons are changing their state there or before it, and a dash one that wasn't obtained.", "points": ["-0.50 | -2.51 | 2.660 | (3.354)", "-0.39 | -1.98 | 1.448 | (2.146)", "-0.28 | -1.41 | 0.631 | (1.331)", "-0.19 | -0.95 | 0.259 | (0.962)", "0.00 | 0.00 | 0.000 | (0.707)", "0.25 | 1.26 | 0.282 | (0.939)", "0.50 | 2.53 | 0.881 | 0.436", "0.75 | 3.79 | 1.555 | 0.108", "1.00 | 5.06 | 2.160 | 0.000", "1.28 | 6.49 | (2.684) | 0.130", "1.61 | 8.14 | (3.228) | 0.612", "1.91 | 9.64 | – | 1.493", "2.14 | 10.80 | – | 2.692"]}, "host_crystal": {"primitive_cell_Å": ["5.0785 5.0785 5.0785", "5.0785 -5.0785 -5.0785", "-5.0785 5.0785 -5.0785"], "supercell_matrix": [[-1, 1, 0], [-1, -1, -2], [-1, -2, -1]], "nearest_image_Å": 14.4, "means_over_directions_in_r²SCAN": {"optical_permittivity": 4.31, "static_permittivity": 10.5, "mean_longitudinal_optical_phonon_meV": 70}, "masses_of_one_band_and_valley_in_HSE06": {"electron": {"density_of_states": 0.22, "harmonic_mean": 0.22}, "hole": {"density_of_states": 5.0, "harmonic_mean": 4.4}}}, "notes_on_the_results": {"notes_with_values_in_HSE06_unless_they_name_another_method": ["At the other charge's structure S_O(+2) has a lower electronic state than the one whose values are given: by 0.10 eV in DD-r²SCAN (net spin 0 μB) and 0.11 eV in HISS (net spin 0 μB).", "S_O(+1) is never the lowest charge (a negative U), by at least 0.54 eV: +2 and 0 are equal at 1.54 eV from the valence band's edge.", "When the lowest S_O(+2) was given an electron, a carrier stayed spread over the cell as it relaxed.", "In r²SCAN the relaxation energy of S_O(+2) is from a calculated point that the curves leave out, where the carrier has partly spread. The extended curve passes above it, at 1.95 eV, since the spreading lowers that point and the extension can overshoot."]}, "run_times": ["HSE06 relaxation and search for lower electronic states in our DFT code, 4 runs (160 atoms): 23 to 43 s each on one H100.", "HSE06 in our DFT code: both charges' relaxations, the points of both curves, and the searches for lower electronic states (160 atoms): 256 s on one H100.", "HSE06 relaxation of the perfect supercell, and band edges in the primitive cell, in our DFT code (160 atoms): 18 s on one H200.", "HSE06 electron–phonon couplings with the band edges in our DFT code (160 atoms): 167 s on one H100.", "DD-r²SCAN in our DFT code: both charges' relaxations, the points of both curves, and the searches for lower electronic states (160 atoms): 355 s on one H100.", "DD-r²SCAN relaxation of the perfect supercell, and band edges in the primitive cell, in our DFT code (160 atoms): 17 s on one H100.", "HISS in our DFT code: both charges' relaxations, the points of both curves, and the searches for lower electronic states (160 atoms): 287 s on one H100.", "HISS relaxation of the perfect supercell, and band edges in the primitive cell, in our DFT code (160 atoms): 38 s on one H200.", "r²SCAN in our DFT code: both charges' relaxations, the points of both curves, and the searches for lower electronic states (160 atoms): 1,505 s on 32 vCPUs (AMD EPYC 9755).", "r²SCAN relaxation of the perfect supercell, and band edges in the primitive cell, in our DFT code (160 atoms): 28 s on 32 vCPUs (AMD EPYC)."]}